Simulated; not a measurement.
{"subject": "Diffusion of Se along the coincidence interface of Ir(111) with Ti-terminated TiN(111)", "series": ["Solutes and the host's own atoms diffusing along the coincidence interface of Ir(111) with Ti-terminated TiN(111), in which the moving element changes", "Diffusion of Se along interfaces of Ir (fcc), in which the liner or cap changes"], "method": "Plane-wave PAW r²SCAN, at a cutoff of 570 eV, with no spin–orbit coupling, zero-point energy, tunnelling or entropy. The periodic cell has 187 sites and one defect, 10.9 Å from its images. Its size is fixed, as are the atoms at its second interface, 13.4 Å away through the Ir and 9.4 Å on the other side. The perfect crystal's cell has 108 sites, and meshes that are about as dense. A learned potential proposed the defect's forms and the hops between them, some of several atoms at once, from 4.5 Å into the Ir, where heights are negative, to 1.0 Å beyond the interface. The guest wasn't tried on the sites of the TiN or inside that, where it may lie lower. An optimiser of ours then relaxed on r²SCAN's forces the forms that might be lowest, and the forms and saddles of the lowest routes, aiming at 0.03 eV/Å, on 4 k-points and with a Gaussian smearing of 0.25 eV. Those runs had no spin. It passed by those of the host's hops that the potential, corrected by the case's DFT results, put about 0.3 eV or more under their route's top. Hops in which atoms pass from site to site in a ring round the cell were left out. Each relaxed hop was traced from end to end, in steps that move no atom by more than about 1 Å, so a short one may have no points but its ends and its top. No frequencies were calculated. Each energy is a single point on 25 k-points, with a search for lower electronic states, extrapolated from a smearing of 0.15 eV. There the program solves a few k-points and interpolates to the rest, and the search's trials take a coarser mesh. The other methods are such single points on r²SCAN's deciding structures, on 25 k-points, scaled to their own volume of Ir: PBEsol (480 eV, lengths × 0.9959) and RPBE (480 eV, lengths × 1.011). Lengths, charges and moments are r²SCAN's. A route is a chain of hops that carries Se on without end, at least partly along the named direction, and its migration barrier is its highest point over that defect's lowest form. A guest and its vacancy or extra atom travel together, within about half the cell's width, so routes on which they part are left out. Each activation energy counts from the lowest state in its own cell, so where the interface binds the mover it can have a higher one than the crystal and still carry more. An activation energy adds the cost of forming that defect from the lowest state of Se in the same cell, with the host's atoms taken from or given to the perfect crystal.", "known_errors": "In random cases without a gap, a second search, twice as hard and on another potential, changed the easiest direction's value by 0.03 eV on average (2% of the mean value), and by over 0.1 eV in 4 of 32, and the other direction's by 0.02 eV on average (1% of the mean value), and by over 0.1 eV in 3 of 32. In tests, mostly of metals' grain boundaries, a new search in a cell of about twice the area changed the easiest direction's value by 0.15 eV on average (8% of the mean value), and by over 0.1 eV in 7 of 12, and the other direction's by 0.13 eV on average (6% of the mean value), and by over 0.1 eV in 3 of 11. One ordered boundary or interface at 0 K isn't a real one, which is more disordered and has many routes.", "lab_check": "This sort missed its lab check, of activation energies along wires' interfaces. Differences between liners or caps were off by 0.39 eV, or 128% of their measured size. Real liners and caps are often amorphous, and ours are crystals.", "clean_interface": {"method": "r²SCAN", "surface_cells_of_wire_and_partner": [16, 13], "angle_between_their_shortest_lattice_vectors_deg": 13.9, "wire_strain_percent": 0, "partner_principal_strains_percent": [0.8, 0.8], "wire_thickness_A": 13.4, "partner_thickness_A": 9.4, "wire_atoms_in_a_full_layer": 16, "wire_atoms_added_at_the_interface": 0, "wires_outer_layers": [{"atoms": 16, "spacing_from_the_partners_first_layer_A": 2.2}], "pairs_across_the_interface": {"Ir-N": {"shortest_A": 3.36}, "Ir-Ti": {"shortest_A": 2.41, "within_3.61_A": {"pairs_per_nm2": 46.9, "mean_A": 2.88}}}, "work_of_separation_J_m2": 5.85, "work_of_parting_one_layer_within_the_wire_J_m2": 3.65, "found_by": "learned potentials' searches over translations and the number of the wire's atoms, with the lowest forms relaxed in r²SCAN. The orientation and termination were chosen, and the interface was kept sharp."}, "in_the_perfect_crystal": [{"defect": "Se on a site", "searched": {"PET-MAD": {"starts": 5, "forms": 1}, "r²SCAN": {"forms": 1}}, "forms": [{"form": "A", "Se": {"neighbours_A": {"Ir": [2.56, 2.57, 2.58, 2.59, 2.75, 2.76, 2.78, 2.8, 2.94, 2.94, 2.96, 2.97]}, "next_atom_beyond_those_A": 3.57, "Voronoi_volume_A3": 14.7, "from_the_nearest_Ir_site_A": 0.28, "Bader_charge_e": 0.15}, "over_the_lowest_form_eV": {"r²SCAN": 0.0}}], "lowest_form_over_the_lowest_state_of_Se_here_eV": {"r²SCAN": 0.0, "PBEsol": 0.0, "RPBE": 0.0}}, {"defect": "Se in place of Ir, with one Ir vacancy", "searched": {"PET-MAD": {"starts": 20, "forms": 6, "paths": 14}, "r²SCAN": {"forms": 1, "paths": 2}}, "forms": [{"form": "A", "Se": {"neighbours_A": {"Ir": [2.49, 2.49, 2.49, 2.49]}, "next_atom_beyond_those_A": 2.83, "Voronoi_volume_A3": 17.0, "from_the_nearest_Ir_site_A": 0.64, "Bader_charge_e": 0.1}, "emptiest_Ir_site_before_it_was_emptied": {"neighbours_A": {"Ir": [2.72, 2.72, 2.72, 2.72, 2.72, 2.72, 2.72, 2.72, 2.72, 2.72, 2.72, 2.72]}, "next_atom_beyond_those_A": 3.84, "Voronoi_volume_A3": 14.2}, "nearest_atom_to_that_site_now_A": 2.08, "Se_to_that_A": 2.08, "over_the_lowest_form_eV": {"r²SCAN": 0.0}}], "lowest_form_over_the_lowest_state_of_Se_here_eV": {"r²SCAN": 0.75, "PBEsol": 1.11, "RPBE": 0.81}, "main_hops": [{"hop": 1, "between_forms": ["A", "A"], "atoms_that_move_A": [["Se", 1.44]], "Se_at_the_top": {"neighbours_A": {"Ir": [2.4, 2.4, 2.4, 2.4]}, "next_atom_beyond_those_A": 3.06, "Voronoi_volume_A3": 17.7, "Bader_charge_e": 0.08}, "top_over_its_two_ends_eV": {"r²SCAN": [0.25, 0.25]}, "top_over_the_lowest_form_eV": {"r²SCAN": 0.25}}, {"hop": 2, "between_forms": ["A", "A"], "atoms_that_move_A": [["Ir", 2.73]], "Ir_at_the_top": {"neighbours_A": {"Se": [2.34], "Ir": [2.5, 2.53, 2.69, 2.7, 2.7]}, "next_atom_beyond_those_A": 3.34, "Voronoi_volume_A3": 18.0, "Bader_charge_e": 0.06}, "top_over_its_two_ends_eV": {"r²SCAN": [2.37, 2.37]}, "top_over_the_lowest_form_eV": {"r²SCAN": 2.37}}], "lowest_route_in_any_direction": {"hops_in_a_repeat": 4, "repeat_A": 2.72, "highest_hop": 2, "migration_barrier_eV": {"r²SCAN": 2.37, "PBEsol": 2.47, "RPBE": 2.26}}}, {"defect": "Se as an interstitial, or on a site beside an interstitial Ir atom", "not_calculated": "The learned potential put this defect's forms, and any routes that it found, over 1 eV above another's."}], "at_the_interface": [{"defect": "Se on a site", "searched": {"PET-MAD": {"starts": 28, "forms": 12}, "r²SCAN": {"forms": 3}}, "forms": [{"form": "A", "Se": {"height_A": -1.29, "neighbours_A": {"Ir": [2.48, 2.48, 2.49, 2.61, 2.75, 2.84, 2.91, 3.05], "Ti": [2.48]}, "next_atom_beyond_those_A": 3.12, "Voronoi_volume_A3": 14.8, "from_the_nearest_Ir_site_A": 0.33, "Bader_charge_e": -0.21}, "over_the_lowest_form_eV": {"r²SCAN": 0.0}}], "lowest_form_over_the_lowest_state_of_Se_here_eV": {"r²SCAN": 0.27, "PBEsol": 0.0, "RPBE": 0.12}}, {"defect": "Se in place of Ir, with one Ir vacancy", "searched": {"PET-MAD": {"starts": 292, "forms": 263, "paths": 731}, "r²SCAN": {"forms": 23, "paths": 12, "further_tops_looked_at": 8}}, "forms": [{"form": "A", "Se": {"height_A": -0.87, "neighbours_A": {"Ir": [2.47, 2.49, 2.55], "Ti": [2.47, 2.47]}, "next_atom_beyond_those_A": 3.2, "Voronoi_volume_A3": 17.6, "from_the_nearest_Ir_site_A": 1.23, "Bader_charge_e": -0.58}, "emptiest_Ir_site_before_it_was_emptied": {"height_A": -1.22, "neighbours_A": {"Ti": [2.41], "Ir": [2.67, 2.67, 2.67, 2.69, 2.69, 2.7, 2.72, 2.73, 2.74]}, "next_atom_beyond_those_A": 3.47, "Voronoi_volume_A3": 14.5}, "nearest_atom_to_that_site_now_A": 1.54, "Se_to_that_A": 1.54, "over_the_lowest_form_eV": {"r²SCAN": 0.0}}, {"form": "B", "Se": {"height_A": -0.8, "neighbours_A": {"Ir": [2.41, 2.55, 2.64], "Ti": [2.46, 2.52]}, "next_atom_beyond_those_A": 3.02, "Voronoi_volume_A3": 18.1, "from_the_nearest_Ir_site_A": 1.41, "Bader_charge_e": -0.63}, "emptiest_Ir_site_before_it_was_emptied": {"height_A": -1.09, "neighbours_A": {"Ti": [2.52, 2.83], "Ir": [2.65, 2.7, 2.71, 2.73, 2.75, 2.76, 2.76, 2.79, 2.82]}, "next_atom_beyond_those_A": 3.17, "Voronoi_volume_A3": 14.7}, "nearest_atom_to_that_site_now_A": 1.42, "Se_to_that_A": 1.42, "over_the_lowest_form_eV": {"r²SCAN": 1.13}}, {"form": "C", "Se": {"height_A": -1.33, "neighbours_A": {"Ir": [2.48, 2.49, 2.64, 2.75, 2.77, 3.02, 3.03, 3.08], "Ti": [2.67, 3.11, 3.22]}, "next_atom_beyond_those_A": 3.55, "Voronoi_volume_A3": 17.1, "from_the_nearest_Ir_site_A": 0.44, "Bader_charge_e": -0.26}, "emptiest_Ir_site_before_it_was_emptied": {"height_A": -3.35, "neighbours_A": {"Ir": [2.69, 2.7, 2.7, 2.71, 2.71, 2.72, 2.73, 2.73, 2.74, 2.76, 2.79, 2.81]}, "next_atom_beyond_those_A": 3.8, "Voronoi_volume_A3": 14.4}, "nearest_atom_to_that_site_now_A": 2.35, "Se_to_that_A": 2.35, "over_the_lowest_form_eV": {"r²SCAN": 1.19}}], "lowest_form_over_the_lowest_state_of_Se_here_eV": {"r²SCAN": 0.0, "PBEsol": 0.09, "RPBE": 0.0}, "main_hops": [{"hop": 1, "between_forms": ["one that isn't listed", "C"], "atoms_that_move_A": [["Ir", 2.74]], "Ir_at_the_top": {"height_A": -3.09, "neighbours_A": {"Se": [2.34], "Ir": [2.54, 2.55, 2.62, 2.78, 3.03]}, "next_atom_beyond_those_A": 3.07, "Voronoi_volume_A3": 18.0, "Bader_charge_e": 0.03}, "top_over_the_lowest_form_eV": {"r²SCAN": 3.28}}, {"hop": 2, "between_forms": ["B", "C"], "atoms_that_move_A": [["Ir", 2.84], ["Se", 1.15]], "Se_at_the_top": {"height_A": -0.86, "neighbours_A": {"Ir": [2.39, 2.48, 2.51, 2.66, 2.79, 2.91, 3.03], "Ti": [2.52, 2.6]}, "next_atom_beyond_those_A": 3.11, "Voronoi_volume_A3": 14.4, "Bader_charge_e": -0.4}, "top_over_its_two_ends_eV": {"r²SCAN": [2.21, 2.15]}, "top_over_the_lowest_form_eV": {"r²SCAN": 3.35}}], "lowest_route_along_[-101]": {"hops_in_a_repeat": 16, "repeat_A": {"[-101]": 5.44, "[1-21]": 9.42}, "highest_hop": 2, "migration_barrier_eV": {"r²SCAN": 3.35, "PBEsol": 3.27, "RPBE": 3.03}}, "lowest_route_along_[1-21]": {"hops_in_a_repeat": 16, "repeat_A": {"[-101]": 5.44, "[1-21]": 9.42}, "highest_hop": 2, "migration_barrier_eV": {"r²SCAN": 3.35, "PBEsol": 3.27, "RPBE": 3.03}}}, {"defect": "Se as an interstitial, or on a site beside an interstitial Ir atom", "not_calculated": "The learned potential put this defect's forms, and any routes that it found, over 1 eV above another's."}], "result": {"in the perfect crystal": {"carried_in_r²SCAN_by": "Se in place of Ir, with one Ir vacancy", "activation_energy_eV": {"r²SCAN": 3.12, "PBEsol": 3.58, "RPBE": 3.07}}, "along [-101]": {"carried_in_r²SCAN_by": "Se in place of Ir, with one Ir vacancy", "activation_energy_eV": {"r²SCAN": 3.35, "PBEsol": 3.36, "RPBE": 3.03}}, "along [1-21]": {"carried_in_r²SCAN_by": "Se in place of Ir, with one Ir vacancy", "activation_energy_eV": {"r²SCAN": 3.35, "PBEsol": 3.36, "RPBE": 3.03}}, "segregation_energy_eV_negative_if_bound": {"r²SCAN": -1.01, "PBEsol": -0.74, "RPBE": -0.73}, "easiest_top_over_the_lowest_state_in_the_perfect_crystal_eV": {"r²SCAN": 2.34, "PBEsol": 2.62, "RPBE": 2.3}, "easiest_direction_less_the_perfect_crystal_eV": {"r²SCAN": 0.22, "PBEsol": -0.23, "RPBE": -0.04}, "agreement": "The methods disagree on the sign. In PBEsol the activation energy is lower along the interface. In r²SCAN the activation energy is higher along the interface. In RPBE the difference is within 0.05 eV of zero. They span 0.45 eV, or 196% of the largest.", "with_the_segregation_energy_counted": {"about": "That difference plus the segregation energy is the change in the activation energy of the flux of Se, while it's dilute and in equilibrium with the perfect crystal. A strongly bound one soon fills its sites, and then gains less.", "easiest_direction_less_the_perfect_crystal_eV": {"r²SCAN": -0.78, "PBEsol": -0.96, "RPBE": -0.77}, "agreement": "The methods agree on the sign. In r²SCAN, PBEsol and RPBE that flux has a lower activation energy along the interface. They span 0.19 eV, or 20% of the largest."}, "log10_rates": {"about": "The common logarithm of (kT/h) exp(−E/kT), per second, with that activation energy as E. The prefactor is assumed, and entropies and correlation are left out, so it may be off by a few powers of ten.", "at_100_C": {"easiest direction": {"r²SCAN": -32.4, "PBEsol": -32.5, "RPBE": -28.0, "spread": 4.5}, "perfect crystal": {"r²SCAN": -29.2, "PBEsol": -35.5, "RPBE": -28.6, "spread": 6.9}}, "at_400_C": {"easiest direction": {"r²SCAN": -11.9, "PBEsol": -12.0, "RPBE": -9.5, "spread": 2.5}, "perfect crystal": {"r²SCAN": -10.2, "PBEsol": -13.7, "RPBE": -9.8, "spread": 3.9}}}}, "structures": {"of": "Se in place of Ir, with one Ir vacancy, at the interface, relaxed in r²SCAN", "cell_A": [[10.8748, 0.0, 0.0], [-5.4374, 9.4178, 0.0], [5.4374, -3.1393, 22.7769]], "interface_at_z_A": 11.39, "symbols": "N N N N N N N N N N N N N Ti Ti Ti Ti Ti Ti Ti Ti Ti Ti Ti Ti Ti Ir Ir Ir Ir Ir Ir Ir Ir Ir Ir Ir Ir Ir Ir Ir Ir Ti Ti Ti Ti Ti Ti Ti Ti Ti Ti Ti Ti Ti N N N N N N N N N N N N N Ti Ti Ti Ti Ti Ti Ti Ti Ti Ti Ti Ti Ti N N N N N N N N N N N N N Ti Ti Ti Ti Ti Ti Ti Ti Ti Ti Ti Ti Ti Ir Ir Ir Ir Ir Ir Ir Ir Ir Ir Ir Ir Ir Ir Ir Ir Ir Ir Ir Ir Ir Ir Ir Ir Ir Ir Ir Ir Ir Ir Ir Ir Ir Ir Ir Ir Ir Ir Ir Ir Ir Ir Ir Ir Ir Ir Ir Ir Ir Ir Ir Ir Ir Ir Ir Ir Ir Ir Ir Ir Ir Ir Ir Ir Ir Ir Ir Ir Ir Ir Ir Ir Ir Ir Ir Ir Ir Ir Se", "lowest_form_A": [[10.06, 3.41, 18.51], [12.15, 1.18, 18.54], [2.07, 4.09, 18.52], [14.24, -1.0, 18.51], [4.22, 1.89, 18.58], [4.96, 4.81, 18.58], [-0.0, 6.28, 18.48], [6.3, -0.26, 18.52], [7.12, 2.71, 18.58], [7.94, 5.58, 18.52], [8.32, -2.42, 18.51], [9.21, 0.51, 18.54], [11.26, -1.7, 18.54], [8.82, 2.23, 19.69], [10.87, -0.0, 19.68], [11.68, 2.86, 19.7], [12.95, -2.13, 19.7], [2.96, 0.66, 19.69], [3.66, 3.53, 19.69], [9.62, 5.13, 19.69], [5.07, -1.48, 19.69], [5.98, 1.4, 19.69], [6.66, 4.48, 19.69], [1.62, 5.77, 19.69], [8.0, -0.73, 19.7], [4.53, 6.53, 19.69], [-0.0, 6.28, 21.84], [4.01, -0.76, 21.88], [2.68, 1.65, 21.89], [1.41, 3.98, 21.88], [2.77, 6.32, 21.88], [6.72, -0.77, 21.88], [5.36, 1.6, 22.01], [4.14, 3.97, 22.01], [5.53, 6.27, 21.89], [9.54, -0.8, 21.83], [8.1, 1.49, 21.89], [6.81, 3.85, 22.01], [8.18, 6.21, 21.88], [12.23, -0.75, 21.83], [10.84, 1.55, 21.83], [9.53, 3.86, 21.88], [7.52, 7.16, 12.48], [9.67, 4.94, 12.52], [4.91, -1.41, 12.35], [0.91, 2.85, 12.49], [1.82, 5.79, 12.41], [7.95, -0.66, 12.5], [2.88, 0.7, 12.48], [3.81, 3.64, 12.48], [4.65, 6.53, 12.47], [10.89, -0.01, 12.51], [5.8, 1.46, 12.48], [6.7, 4.28, 12.5], [8.82, 2.13, 12.5], [-1.65, 6.72, 13.58], [0.49, 4.58, 13.59], [1.26, 7.49, 13.56], [2.56, 2.39, 13.67], [3.39, 5.31, 13.66], [9.61, -1.2, 13.64], [4.59, 0.23, 13.64], [5.45, 3.13, 13.7], [6.27, 5.99, 13.67], [12.55, -0.54, 13.64], [7.52, 0.99, 13.67], [8.38, 3.84, 13.67], [10.49, 1.68, 13.66], [7.96, 5.54, 14.84], [10.07, 3.37, 14.86], [0.04, 6.29, 14.78], [12.15, 1.18, 14.87], [2.11, 4.1, 14.83], [2.94, 7.0, 14.83], [3.36, -1.0, 14.82], [4.2, 1.92, 14.86], [5.02, 4.82, 14.86], [11.29, -1.71, 14.86], [6.27, -0.25, 14.82], [7.12, 2.65, 14.86], [9.21, 0.49, 14.87], [9.64, 5.07, 16.07], [11.74, 2.89, 16.08], [1.68, 5.79, 16.06], [2.94, 0.7, 16.09], [3.77, 3.61, 16.11], [4.59, 6.51, 16.09], [5.03, -1.46, 16.06], [5.86, 1.44, 16.1], [6.7, 4.34, 16.1], [12.97, -2.19, 16.08], [7.94, -0.73, 16.08], [8.8, 2.18, 16.1], [10.88, -0.01, 16.09], [8.37, 3.87, 17.34], [10.47, 1.69, 17.31], [0.43, 4.59, 17.32], [12.55, -0.5, 17.31], [2.51, 2.39, 17.33], [3.34, 5.3, 17.33], [9.2, 6.75, 17.32], [4.61, 0.23, 17.33], [5.44, 3.13, 17.38], [6.26, 6.04, 17.33], [6.69, -1.93, 17.32], [7.54, 0.97, 17.33], [9.61, -1.2, 17.31], [-4.09, 8.67, 1.39], [-0.04, 1.57, 1.39], [-1.42, 3.93, 1.41], [-2.74, 6.33, 1.41], [-1.35, 8.68, 1.41], [2.69, 1.58, 1.37], [1.31, 3.9, 1.41], [-0.01, 6.29, 1.44], [1.39, 8.62, 1.4], [5.45, 1.58, 1.37], [4.05, 3.91, 1.37], [2.72, 6.25, 1.41], [4.08, 8.63, 1.39], [8.15, 1.56, 1.37], [6.77, 3.95, 1.37], [5.43, 6.3, 1.38], [-2.73, 7.88, 3.61], [1.34, 0.81, 3.62], [-0.04, 3.15, 3.62], [-1.39, 5.51, 3.62], [-0.02, 7.87, 3.62], [4.06, 0.82, 3.6], [2.7, 3.15, 3.6], [1.34, 5.49, 3.62], [2.7, 7.84, 3.6], [6.78, 0.8, 3.6], [5.41, 3.15, 3.6], [4.07, 5.49, 3.6], [5.42, 7.86, 3.61], [9.48, 0.79, 3.6], [8.12, 3.15, 3.6], [6.77, 5.51, 3.6], [-1.39, 7.09, 5.83], [2.7, 0.02, 5.82], [1.33, 2.38, 5.84], [-0.04, 4.72, 5.84], [1.33, 7.07, 5.83], [5.42, 0.02, 5.82], [4.05, 2.37, 5.83], [2.68, 4.71, 5.83], [4.05, 7.08, 5.81], [8.14, 0.02, 5.82], [6.77, 2.38, 5.83], [5.4, 4.72, 5.82], [6.76, 7.1, 5.81], [10.85, 0.03, 5.81], [9.48, 2.38, 5.82], [8.12, 4.74, 5.82], [-0.02, 6.31, 8.06], [4.08, -0.73, 8.04], [2.7, 1.6, 8.05], [1.3, 3.95, 8.07], [2.69, 6.27, 8.01], [6.79, -0.77, 8.02], [5.42, 1.58, 8.05], [4.02, 3.93, 8.05], [5.38, 6.29, 8.03], [9.5, -0.77, 8.03], [8.11, 1.59, 8.04], [6.73, 3.95, 8.02], [8.09, 6.36, 8.0], [12.21, -0.74, 8.04], [10.82, 1.6, 8.05], [9.45, 3.96, 8.03], [4.08, 0.8, 10.3], [2.62, 3.14, 10.3], [3.97, 5.46, 10.28], [2.76, 7.82, 10.24], [6.78, 0.76, 10.29], [5.38, 3.15, 10.35], [6.69, 5.57, 10.31], [5.43, 7.88, 10.34], [9.46, 0.77, 10.36], [8.07, 3.18, 10.32], [-1.57, 5.5, 10.18], [-2.73, 7.95, 10.26], [1.3, 0.84, 10.35], [-0.15, 3.16, 10.31], [0.54, 6.74, 10.52]], "top_of_the_easiest_route_A": [[10.06, 3.41, 18.51], [12.15, 1.18, 18.54], [2.07, 4.09, 18.52], [14.24, -1.0, 18.51], [4.22, 1.89, 18.58], [4.96, 4.81, 18.58], [-0.0, 6.28, 18.48], [6.3, -0.26, 18.52], [7.12, 2.71, 18.58], [7.94, 5.58, 18.52], [8.32, -2.42, 18.51], [9.21, 0.51, 18.54], [11.26, -1.7, 18.54], [8.82, 2.23, 19.69], [10.87, -0.0, 19.68], [11.68, 2.86, 19.7], [12.95, -2.13, 19.7], [2.96, 0.66, 19.69], [3.66, 3.53, 19.69], [9.62, 5.13, 19.69], [5.07, -1.48, 19.69], [5.98, 1.4, 19.69], [6.66, 4.48, 19.69], [1.62, 5.77, 19.69], [8.0, -0.73, 19.7], [4.53, 6.53, 19.69], [-0.0, 6.28, 21.84], [4.01, -0.76, 21.88], [2.68, 1.65, 21.89], [1.41, 3.98, 21.88], [2.77, 6.32, 21.88], [6.72, -0.77, 21.88], [5.36, 1.6, 22.01], [4.14, 3.97, 22.01], [5.53, 6.27, 21.89], [9.54, -0.8, 21.83], [8.1, 1.49, 21.89], [6.81, 3.85, 22.01], [8.18, 6.21, 21.88], [12.23, -0.75, 21.83], [10.84, 1.55, 21.83], [9.53, 3.86, 21.88], [7.55, 7.12, 12.41], [9.7, 4.94, 12.5], [4.97, -1.5, 12.49], [0.87, 2.82, 12.56], [1.81, 5.85, 12.51], [7.98, -0.68, 12.5], [2.88, 0.61, 12.38], [3.84, 3.63, 12.55], [4.68, 6.52, 12.47], [10.89, -0.04, 12.55], [5.88, 1.48, 12.49], [6.72, 4.27, 12.51], [8.83, 2.14, 12.51], [-1.66, 6.69, 13.62], [0.5, 4.58, 13.64], [1.27, 7.5, 13.61], [2.57, 2.37, 13.63], [3.4, 5.31, 13.69], [9.62, -1.22, 13.66], [4.62, 0.22, 13.56], [5.46, 3.13, 13.7], [6.29, 6.0, 13.67], [12.58, -0.54, 13.62], [7.53, 0.99, 13.68], [8.39, 3.84, 13.68], [10.49, 1.67, 13.68], [7.97, 5.54, 14.84], [10.07, 3.37, 14.88], [0.03, 6.26, 14.82], [12.18, 1.18, 14.87], [2.12, 4.08, 14.86], [2.95, 7.0, 14.85], [3.36, -0.99, 14.81], [4.2, 1.89, 14.84], [5.04, 4.82, 14.87], [11.31, -1.71, 14.86], [6.28, -0.25, 14.83], [7.13, 2.66, 14.88], [9.22, 0.49, 14.88], [9.64, 5.06, 16.08], [11.74, 2.88, 16.09], [1.69, 5.79, 16.08], [2.95, 0.7, 16.08], [3.78, 3.6, 16.11], [4.61, 6.52, 16.1], [5.03, -1.46, 16.07], [5.87, 1.44, 16.1], [6.7, 4.34, 16.11], [12.98, -2.19, 16.08], [7.95, -0.72, 16.09], [8.8, 2.18, 16.11], [10.89, -0.01, 16.09], [8.37, 3.88, 17.34], [10.48, 1.69, 17.32], [0.43, 4.58, 17.33], [12.56, -0.51, 17.31], [2.52, 2.39, 17.33], [3.34, 5.3, 17.34], [9.2, 6.75, 17.32], [4.62, 0.23, 17.33], [5.44, 3.13, 17.38], [6.26, 6.04, 17.34], [6.69, -1.93, 17.33], [7.55, 0.97, 17.33], [9.62, -1.21, 17.32], [-4.1, 8.67, 1.38], [-0.04, 1.57, 1.38], [-1.41, 3.94, 1.42], [-2.74, 6.34, 1.41], [-1.36, 8.68, 1.4], [2.68, 1.58, 1.37], [1.3, 3.91, 1.4], [-0.02, 6.29, 1.44], [1.38, 8.62, 1.4], [5.44, 1.58, 1.36], [4.05, 3.91, 1.36], [2.72, 6.25, 1.41], [4.08, 8.63, 1.38], [8.14, 1.57, 1.37], [6.76, 3.96, 1.38], [5.42, 6.3, 1.37], [-2.75, 7.89, 3.6], [1.32, 0.82, 3.58], [-0.06, 3.15, 3.6], [-1.4, 5.52, 3.62], [-0.03, 7.88, 3.6], [4.05, 0.82, 3.59], [2.68, 3.15, 3.59], [1.33, 5.5, 3.61], [2.7, 7.85, 3.6], [6.77, 0.8, 3.59], [5.41, 3.16, 3.59], [4.05, 5.5, 3.6], [5.41, 7.87, 3.6], [9.48, 0.8, 3.6], [8.1, 3.16, 3.6], [6.76, 5.52, 3.6], [-1.43, 7.12, 5.79], [2.67, 0.06, 5.81], [1.32, 2.36, 5.82], [-0.05, 4.72, 5.81], [1.32, 7.08, 5.8], [5.4, 0.04, 5.8], [4.03, 2.36, 5.81], [2.68, 4.68, 5.82], [4.03, 7.08, 5.82], [8.13, 0.03, 5.81], [6.75, 2.38, 5.82], [5.39, 4.73, 5.8], [6.74, 7.12, 5.81], [10.85, 0.04, 5.84], [9.46, 2.39, 5.82], [8.1, 4.75, 5.81], [-0.1, 6.31, 7.95], [4.06, -0.71, 7.98], [3.11, 1.67, 9.12], [1.28, 3.9, 7.99], [2.65, 6.23, 8.01], [6.78, -0.77, 7.99], [5.45, 1.58, 8.0], [4.08, 3.92, 7.98], [5.37, 6.31, 8.03], [9.48, -0.79, 8.05], [8.12, 1.6, 8.04], [6.74, 3.97, 8.01], [8.05, 6.36, 7.99], [12.24, -0.64, 8.07], [10.79, 1.62, 8.05], [9.41, 3.99, 8.04], [1.09, 5.55, 10.2], [-0.02, 7.9, 10.12], [3.9, 5.41, 10.32], [2.66, 7.78, 10.27], [6.73, 0.74, 10.31], [5.36, 3.1, 10.29], [6.6, 5.51, 10.29], [5.42, 7.88, 10.36], [9.35, 0.75, 10.4], [7.99, 3.22, 10.33], [-1.55, 5.72, 10.24], [-2.65, 8.3, 10.32], [1.05, 0.84, 10.41], [-0.29, 3.18, 10.37], [2.35, 3.44, 10.53]]}, "run_times": ["search for forms and paths on the learned potential PET-MAD, 17 runs (107 to 187 atoms): 2 to 896 s each on 8 vCPUs (AMD EPYC, Intel Xeon).", "search for forms and paths on the learned potential PET-MAD, 2 runs (186 to 188 atoms): 8,484 to 12,397 s each on 16 vCPUs (AMD EPYC).", "force constants on the learned potential PET-MAD, from which DFT's optimiser starts, 12 runs (186 to 187 atoms): 64 to 340 s each on 8 vCPUs (AMD EPYC, Intel Xeon).", "r²SCAN relaxations of forms, paths and saddles in the DFT code, 15 runs (186 to 187 atoms): 13 to 262 s each on one H100.", "r²SCAN single point, with a search for lower electronic states, in the DFT code, 10 runs (107 to 187 atoms): 42 to 92 s each on one H100.", "PBEsol stresses of the perfect crystal, for its lattice, in the DFT code (1 atoms): 5 s on 16 vCPUs (AMD EPYC).", "PBEsol single point, with a search for lower electronic states, in the DFT code, 6 runs (107 to 187 atoms): 24 to 45 s each on one H100.", "RPBE stresses of the perfect crystal, for its lattice, in the DFT code (1 atoms): 5 s on 16 vCPUs (AMD EPYC).", "RPBE single point, with a search for lower electronic states, in the DFT code, 6 runs (107 to 187 atoms): 25 to 50 s each on one H100.", "r²SCAN single point, with a search for lower electronic states, in the DFT code, 2 runs (108 to 187 atoms): 49 to 126 s each on one H200.", "PBEsol single point, with a search for lower electronic states, in the DFT code, 2 runs (108 to 187 atoms): 20 to 70 s each on one H200.", "RPBE single point, with a search for lower electronic states, in the DFT code, 2 runs (108 to 187 atoms): 27 to 78 s each on one H200.", "r²SCAN relaxations of forms, paths and saddles in the DFT code, 4 runs (107 to 108 atoms): 460 to 2,091 s each on 8 vCPUs (AMD EPYC 9755)."]}